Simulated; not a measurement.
{"formula": "ScZrTi2As2", "space_group": "I4mm", "property": "plasma frequency and Fermi velocity", "method": {"name": "r²SCAN", "program": "The DFT code and BoltzTraP2 26.3.1", "known_error": "In our tests on 28 metals, its plasma frequencies missed the measured ones by 13% in the median and were mostly too high, most of all in the magnets Fe and FeSn, at 1.7 and 2.6 times the measured."}, "notes": ["BoltzTraP2 interpolated the bands from 391 irreducible k-points. The sums over the Fermi surface are at 300 K, without spin–orbit coupling, averaged over magnetic domains. The plasma frequency is Drude's, unscreened. All electrons are taken to have one mean free path λ, which isn't calculated. Correlations that make electrons heavier are left out.", "These are the figures of the magnetic order that is given, and can change much with that order."], "caution": "The crystal's structure or ground state is in some doubt; see the notes after the results.", "values": {"plasma_frequency_eV": 2.17, "rms_fermi_velocity_1e5_m_per_s": 3.0, "resistivity_times_mean_free_path_1e-16_ohm_m2": 33.2, "lowest_plasma_frequency_eV": 1.7, "highest_plasma_frequency_eV": 2.37, "resistivity_times_mean_free_path_along_best_axis_1e-16_ohm_m2": 28.5, "resistivity_times_mean_free_path_along_worst_axis_1e-16_ohm_m2": 49.8}, "structure": {"cell": {"a": 3.799, "c": 14.786}, "sites": [["Sc", "2a", 0, 0, 0], ["Zr", "2a", 0, 0, 0.3566], ["Ti", "4b", 0, 0.5, 0.1793], ["As", "2a", 0, 0, 0.5476], ["As", "2a", 0, 0, 0.8103]], "relaxed_in": "r²SCAN", "starting_structure": "a calculated one, made by putting other elements into a structure from the Materials Project or the Crystallography Open Database and relaxing it with the learned potential PET-OMat"}, "ground_state": {"method": "r²SCAN", "program": "dft", "energy_above_hull_meV_per_atom": 0, "magnetic_order": "antiferromagnetic"}, "notes_on_the_results": {"notes": ["The plasma frequency is 2.37 eV in the ab plane and 1.70 along c, with a root mean square of 2.17. On their own k-mesh, these sums have 0.35 states per eV and atom at the Fermi level.", "The resistivity times λ is 28.5 × 10⁻¹⁶ Ω m² in the ab plane and 49.8 along c, with a harmonic mean of 33.2.", "The remaining notes are on the crystal's structure and ground state.", "Only some starts reach its moments, and DFT often gives such a metal moments that the real one lacks, so this one's may not be real.", "In its magnetic order, a distortion shifts atoms by up to 0.03 Å, which is averaged out in the structure that is given."]}, "run_times": {"this_property": ["r²SCAN single point with band energies, 5 runs (24 atoms, 200 k-points, spin-polarised): from 3.5 min (bands at 68 k-points) to 7.1 min (bands at 391 k-points) on 16 vCPUs (AMD EPYC), summing to 29 min.", "BoltzTraP2, band interpolation and Boltzmann transport, 3 runs (24 atoms, 22 bands): from 4 s (68 irreducible k-points) to 7 s (391 irreducible k-points) on 4 vCPUs (AMD EPYC), summing to 15 s.", "Together these used 7.7 vCPU-hours."]}}